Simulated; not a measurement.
{"formula": "C10H14N2NiO6", "space_group": "P2_1", "property": "orbital make-up of the electronic states", "method": {"name": "r²SCAN+rVV10, with Löwdin's projections of the states", "program": "our DFT code", "known_error": "In our tests on 61 crystals, our DFT code and VASP agreed within 0.05 eV on a centre and 1 point on a share nine times in ten, but another choice of orbitals often changes a share by 10 to 60% of itself, and typically moves a centre by 0.1 eV, or by 0.3 for an early metal's d and 0.7 for a metal's p."}, "notes": ["Our DFT code projects the states on free atoms' orbitals, made orthogonal by Löwdin's method, and our own script averages over energy, so counts and shares are approximate.", "A shell's centre is the mean energy of the middle 80% of its filled states, over all its element's atoms, and its marks are the means around their 10% and 90% points. Its count includes its share of the bonds, so a formally empty shell has one too.", "What a shell has below the lowest energy that is counted, as in the 2s bands of N, O and F, is left out, so its count can be short.", "Energies are from the valence-band top, and states are counted down to −12 eV. A shell may have gaps between its marks, so its centre is a mean and needn't be a level. Weight in a distant band can pull a mark far out, and the centre too.", "The shares of the highest filled and the lowest empty state are means over any states that are degenerate with them. Those within 0.3 eV can differ, since a flatter band nearby can outweigh that state.", "The rest of the states lies in shells that aren't named, such as most elements' outer s, or in no orbital, as between the atoms. Most metals' empty p shells aren't projected on, so their neighbours' counts and shares take in part of that weight.", "The remaining notes are on the crystal's structure and ground state.", "Without a U, the gap in r²SCAN+rVV10 of a compound with moments on an open d shell can be several times too narrow.", "r²SCAN+rVV10 can choose the wrong magnetic order, or give one to a crystal that really has none."], "values": {"filled_shells": {"N 2p": {"electrons_per_atom": 3.6, "centre_eV": -5.47, "lower_mark_eV": -9.8, "upper_mark_eV": -2.0}, "H 1s": {"electrons_per_atom": 0.6, "centre_eV": -6.6, "lower_mark_eV": -9.7, "upper_mark_eV": -3.7}, "Ni 3d": {"electrons_per_atom": 8.3, "centre_eV": -1.48, "lower_mark_eV": -4.4, "upper_mark_eV": -0.4}, "C 2p": {"electrons_per_atom": 2.5, "centre_eV": -5.92, "lower_mark_eV": -9.5, "upper_mark_eV": -2.4}, "O 2p": {"electrons_per_atom": 4.8, "centre_eV": -4.52, "lower_mark_eV": -8.4, "upper_mark_eV": -1.7}}, "shares_within_0.3_eV_of_the_valence_band_top_percent": {"Ni 3d": 40, "N 2p": 26, "O 2p": 19, "C 2p": 5, "H 1s": 3, "the rest": 8}, "shares_within_0.3_eV_of_the_conduction_band_bottom_percent": {"C 2p": 65, "N 2p": 24, "H 1s": 3, "Ni 3d": 2, "O 2p": 1, "the rest": 5}, "shares_of_the_highest_filled_state_percent": {"Ni 3d": 38, "N 2p": 26, "O 2p": 19, "C 2p": 5, "H 1s": 3, "the rest": 8}, "shares_of_the_lowest_empty_state_percent": {"C 2p": 66, "N 2p": 25, "H 1s": 2, "Ni 3d": 1, "the rest": 5}}, "structure": {"cell": {"a": 5.913, "b": 11.79, "c": 9.178, "beta": 96.79}, "sites": [["N", "2a", 0.0263, 0, 0.1958], ["N", "2a", 0.0669, 0.032, 0.7519], ["H", "2a", 0.0449, 0.6649, 0.7429], ["H", "2a", 0.0603, 0.2762, 0.7388], ["H", "2a", 0.1365, 0.4724, 0.7973], ["H", "2a", 0.1892, 0.723, 0.2014], ["H", "2a", 0.2462, 0.1313, 0.2742], ["H", "2a", 0.2406, 0.4519, 0.3028], ["H", "2a", 0.248, 0.4837, 0.5713], ["H", "2a", 0.2413, 0.8998, 0.3478], ["H", "2a", 0.3178, 0.6473, -0.0122], ["H", "2a", 0.3773, 0.1135, 0.7861], ["H", "2a", 0.3993, 0.1515, 0.5225], ["H", "2a", 0.3844, 0.8234, 0.8987], ["H", "2a", 0.4278, 0.2322, 0.098], ["H", "2a", 0.4024, 0.5258, 0.03], ["Ni", "2a", 0.0392, 0.0242, 0.9711], ["C", "2a", 0.0641, 0.2828, 0.9666], ["C", "2a", 0.0664, 0.7923, 0.1861], ["C", "2a", 0.0747, 0.0731, 0.4527], ["C", "2a", 0.079, 0.0985, 0.2921], ["C", "2a", 0.1033, 0.4963, 0.347], ["C", "2a", 0.1063, 0.5151, 0.4962], ["C", "2a", 0.184, 0.9046, 0.23], ["C", "2a", 0.243, 0.0856, 0.7034], ["C", "2a", 0.2532, 0.1071, 0.5559], ["C", "2a", 0.3971, 0.9202, 0.1526], ["O", "2a", 0.0885, 0.3652, 0.0535], ["O", "2a", 0.1581, 0.188, 0.001], ["O", "2a", 0.2909, 0.5833, 0.0538], ["O", "2a", 0.3636, 0.962, 0.0222], ["O", "2a", 0.4096, 0.7453, 0.871], ["O", "2a", 0.416, 0.39, 0.7851]], "relaxed_in": "r²SCAN+rVV10", "starting_structure": "a measured one from the Crystallography Open Database"}, "ground_state": {"method": "r²SCAN+rVV10", "program": "our DFT code", "energy_above_hull_meV_per_atom": 136, "magnetic_order": "antiferromagnetic"}, "run_times": {"this_property": ["Our DFT code, r²SCAN+rVV10 single point with density of states (66 atoms, 45 k-points, 300-point k-mesh for the density of states, spin-polarised): 21 min on 16 vCPUs (AMD EPYC)."]}}